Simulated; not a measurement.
{"formula": "Bi14WO24", "space_group": "I4/m", "property": "magnetic moments under pressure", "method": {"name": "r²SCAN, from cells of slightly less and more volume with the shape and atoms relaxed, at 0 K", "program": "dft", "known_error": "In our tests of r²SCAN on three strongly magnetic metals, the net moment's fall with pressure was within 12% of the measured one in two of them, but three times too small in YFe₂, and in 29 crystals whose d ln m/d ln V was 1 or more, another meta-GGA found no magnetic order in half, and typically differed by a factor of two in the rest."}, "notes": ["The values leave out spin–orbit coupling.", "The remaining notes are on the crystal's structure and ground state.", "Without a U, r²SCAN can turn an insulating oxide or halide with moments into a metal.", "r²SCAN can give a metal moments that are too large, or that the real one lacks, and can choose the wrong order."], "caution": "The crystal's structure or ground state is in some doubt; see the notes after the results.", "values": {"log_moment_slope_with_log_volume": 0.87, "hydrostatic_bulk_modulus_GPa": 52.6}, "structure": {"cell": {"a": 8.646, "c": 17.071}, "sites": [["Bi", "4e", 0, 0, 0.3437], ["Bi", "8h", 0.2033, 0.436, 0], ["Bi", "16i", 0.1092, 0.705, 0.1675], ["W", "2a", 0, 0, 0], ["O", "8g", 0, 0.5, 0.1184], ["O", "8h", 0.0527, 0.2082, 0], ["O", "16i", 0.0795, 0.2549, 0.2544], ["O", "16i", 0.1368, 0.1771, 0.4182]], "relaxed_in": "r²SCAN", "starting_structure": "a calculated one from the Materials Project"}, "ground_state": {"method": "r²SCAN", "program": "dft", "energy_above_hull_meV_per_atom": 121, "magnetic_order": "ferrimagnetic", "kind_of_order_is_decided_in_this_method": false}, "notes_on_the_results": {"notes": ["With 2% less and more volume (steps of 0.02 in ln V), and the shape and atoms relaxed, in the same magnetic order, the pressure changes by +1.16 and −0.95 GPa, which is a bulk modulus of 52.6 GPa. Each 1% of volume changes a by 0.40% and c by 0.20%.", "The integral of the spin density's size, which is 0.05 μB per atom, changes by −1.88% when squeezed and by +1.61% when stretched, so d ln m/d ln V is 0.87.", "The remaining notes are on the crystal's structure and ground state.", "Another structure of this formula, one from the Materials Project in space group P1, lies 116 meV per atom below the crystal.", "The magnetic order is undecided, since the lowest states are too close to rank with confidence.", "A distortion to a lower symmetry strains the crystal by up to 0.5% and shifts atoms by up to 0.05 Å, which is averaged out in the structure that is given.", "The ground state's Fermi level lies about 0.1 eV below a gap of about 0.9 eV, with 1 hole between them for every 39 atoms."]}, "run_times": {"this_property": ["r²SCAN relaxation in a fixed cell, 7 runs (39 atoms, 128 k-points, spin-polarised): from 3.9 min (8 steps) to 14 min (9 steps) on 16 vCPUs, summing to 52 min."]}}